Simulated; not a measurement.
{"formula": "Na2AgCrCl6", "space_group": "P2_1/c", "property": "Bader charges", "method": {"name": "r²SCAN+U (U = 1 eV on Cr), with Bader's analysis of the density", "program": "our DFT code", "known_error": "In our tests on over 100 crystals, our DFT code's and VASP's mean charges of an element differed by 0.01 e in the median, and by about 0.3 e at most, in perchlorates, where our DFT code's match a calculation with all the electrons."}, "notes": ["A Bader charge is not an oxidation state: in a salt it's usually smaller, and in an alloy it also counts how the atoms share the space.", "Our own script averages the atoms' charges, and gives any maximum of the density on a bond between two like atoms of a non-metal or metalloid to those atoms.", "The remaining notes are on the crystal's structure and ground state.", "In our tests on five chlorides and bromides, the gap in r²SCAN with a U was up to 1.5 eV too narrow.", "r²SCAN+U can choose the wrong magnetic order, or give one to a crystal that really has none."], "caution": "The crystal's structure or ground state is in some doubt; see the notes after the results.", "values": {"mean_charges_e": {"Na": 0.9, "Ag": 0.66, "Cr": 1.66, "Cl": -0.69}, "mean_basin_volumes_Å3": {"Na": 9.7, "Ag": 19.0, "Cr": 9.3, "Cl": 28.6}}, "structure": {"cell": {"a": 6.539, "b": 6.98, "c": 11.575, "beta": 123.84}, "sites": [["Na", "4e", 0.2141, 0.0898, 0.7479], ["Ag", "2a", 0, 0, 0], ["Cr", "2d", 0.5, 0, 0.5], ["Cl", "4e", 0.1426, 0.1747, 0.4383], ["Cl", "4e", 0.2706, 0.7101, 0.4337], ["Cl", "4e", 0.4002, 0.041, 0.2703]], "relaxed_in": "r²SCAN+U (U = 1 eV on Cr)", "starting_structure": "a calculated one from the Alexandria database"}, "ground_state": {"method": "r²SCAN+U", "program": "our DFT code", "energy_above_hull_meV_per_atom": 9, "magnetic_order": "ferromagnetic", "kind_of_order_is_decided_in_this_method": false}, "notes_on_the_results": {"notes": ["The remaining notes are on the crystal's structure and ground state.", "The magnetic order is undecided, since the lowest states are too close to rank with confidence.", "The gap depends on the order: in r²SCAN+U and on the same k-points, another state, with opposed spins and no net moment, has a gap that is 0.09 eV wider."]}, "run_times": {"this_property": ["Our DFT code, r²SCAN+U single point with Bader charges (20 atoms, 96 k-points, spin-polarised): 50 s on 16 vCPUs (Intel Xeon)."]}}